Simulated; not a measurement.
{"formula": "Li2HgBr4", "space_group": "I-4", "property": "phonon spectrum", "method": {"name": "harmonic phonons by finite displacements in r²SCAN+rVV10", "program": "The DFT code for the forces and phonopy 4.13 for the interpolation, with our own scripts for the force constants and sums", "known_error": "In our tests of r²SCAN on insulators without moments, the highest optical frequency at Γ, without any longitudinal shift, was typically 1.3% from the measured one (91 crystals) and the entropy at 298 K 1.2% (62), with nine in ten within about 6 and 4%, but one soft polar mode was 30% too low."}, "notes": ["The force constants are from frozen waves at 4 distinct wavevectors, on a superlattice that is at least 11 Å across.", "The LO–TO splitting is from Born charges and ε∞ found by perturbation theory with r²SCAN.", "The optical frequencies at Γ are without the shift of the longitudinal modes.", "The sums over the modes are given whether or not the crystal survives to each temperature, and leave out anharmonicity and thermal expansion.", "An instability between the calculated wavevectors could be missed, as could a weak one to a uniform strain.", "The Debye temperature is that of a Debye spectrum with the same mean frequency, and can lie far from the usual one, which rests on the sound waves.", "The dispersion's lines are in the reciprocal axes of the conventional cell, and run from Γ up to the wave that doubles the primitive cell. A point with * is interpolated, which is least sure for the lowest branches, and can make a real mode imaginary. At ζ = 0 the longitudinal modes have their shift for that direction.", "Wavevectors q are in the reciprocal axes of the conventional cell.", "The values leave out spin–orbit coupling.", "The remaining notes are on the crystal's structure and ground state.", "The gap of a halide in r²SCAN+rVV10 is typically 25 to 35% too narrow, by our tests.", "With spin–orbit coupling a gap in r²SCAN+rVV10 is usually too narrow, so it needn't be nearer the real one than the gap without."], "caution": "The crystal's structure or ground state is in some doubt; see the notes after the results.", "values": {"has_imaginary_modes": false, "highest_frequency_cm-1": 363, "optical_frequencies_at_gamma_cm-1": [36, 36, 44, 66, 66, 75, 84, 113, 148, 148, 157, 158, 295, 304, 304, 327, 327, 352], "highest_longitudinal_frequency_at_gamma_cm-1": 361, "frequencies_at_zone_boundary_cm-1": {"q = (1/2, 1/2, 0)": [20, 20, 22, 36, 40, 47, 52, 64, 79, 101, 102, 148, 150, 158, 160, 290, 312, 321, 324, 330, 363], "q = (0, 0, 1)": [22, 22, 30, 43, 43, 56, 57, 57, 62, 96, 102, 147, 147, 158, 165, 299, 299, 326, 339, 339, 358], "q = (1/2, 0, 1/2)": [22, 30, 34, 42, 49, 54, 60, 67, 70, 88, 103, 150, 152, 156, 160, 294, 303, 316, 328, 344, 357]}, "dispersion_cm-1": {"(ζ, 0, 0)": {"ζ = 0": [0, 0, 0, 36, 44, 44, 66, 66, 75, 84, 113, 147, 157, 158, 159, 295, 304, 312, 327, 352, 361], "ζ = 1/4*": [16, 20, 27, 39, 43, 48, 63, 65, 74, 84, 110, 149, 155, 156, 161, 293, 304, 313, 328, 347, 360], "ζ = 1/2*": [21, 30, 32, 40, 50, 56, 59, 66, 71, 88, 103, 150, 152, 156, 160, 293, 303, 318, 328, 343, 356], "ζ = 3/4*": [25, 29, 30, 42, 47, 54, 58, 62, 66, 96, 100, 148, 151, 157, 161, 297, 301, 321, 335, 343, 355], "ζ = 1": [22, 22, 30, 43, 43, 56, 57, 57, 62, 96, 102, 147, 147, 158, 165, 299, 299, 326, 339, 339, 358]}, "(ζ, ζ, 0)": {"ζ = 0": [0, 0, 0, 36, 44, 44, 66, 66, 75, 84, 113, 147, 157, 158, 159, 295, 304, 312, 327, 352, 361], "ζ = 1/8*": [10, 17, 22, 36, 43, 46, 63, 67, 74, 84, 111, 148, 154, 158, 161, 293, 306, 312, 328, 350, 358], "ζ = 1/4*": [18, 24, 31, 37, 44, 51, 57, 65, 73, 88, 108, 148, 152, 159, 161, 291, 310, 313, 329, 345, 356], "ζ = 3/8*": [19, 22, 28, 38, 43, 50, 50, 64, 77, 95, 105, 148, 151, 158, 160, 290, 311, 317, 328, 335, 360], "ζ = 1/2": [20, 20, 22, 36, 40, 47, 52, 64, 79, 101, 102, 148, 150, 158, 160, 290, 312, 321, 324, 330, 363]}, "(0, 0, ζ)": {"ζ = 0": [0, 0, 0, 36, 36, 49, 66, 66, 75, 84, 113, 147, 147, 158, 167, 304, 304, 327, 327, 327, 359], "ζ = 1/4*": [9, 9, 15, 36, 36, 49, 65, 65, 72, 86, 112, 147, 147, 158, 167, 303, 303, 327, 329, 329, 359], "ζ = 1/2*": [16, 16, 26, 38, 38, 49, 62, 62, 68, 90, 109, 147, 147, 158, 166, 301, 301, 327, 334, 334, 359], "ζ = 3/4*": [20, 20, 30, 41, 41, 53, 59, 59, 64, 94, 105, 147, 147, 158, 166, 299, 299, 326, 338, 338, 358], "ζ = 1": [22, 22, 30, 43, 43, 56, 57, 57, 62, 96, 102, 147, 147, 158, 165, 299, 299, 326, 339, 339, 358]}}, "density_of_states": {"bin_width_cm-1": 20, "percent_of_modes": [2, 16, 15, 10, 5, 5, 0, 16, 3, 0, 0, 0, 0, 0, 5, 9, 7, 7, 1]}, "mean_frequency_cm-1": 151, "mean_frequency_by_element_cm-1": {"Li": 310, "Hg": 59, "Br": 94}, "debye_temperature_of_the_mean_frequency_K": 289, "widest_gap_cm-1": 123, "branch_groups": [{"branches": 11, "range_cm-1": [0, 113], "kinetic_energy_percent": {"Br": 76, "Hg": 21}}, {"branches": 4, "range_cm-1": [147, 167], "kinetic_energy_percent": {"Br": 83, "Hg": 17}}, {"branches": 6, "range_cm-1": [290, 363], "kinetic_energy_percent": {"Li": 95}}], "zero_point_energy_meV_per_atom": 28.0, "vibrational_free_energy_meV_per_atom": {"50 K": 26, "100 K": 18, "200 K": -11, "298 K": -51, "600 K": -214, "1000 K": -491}, "vibrational_entropy_J_per_K_mol_atoms": {"50 K": 10.5, "100 K": 20.4, "200 K": 34.0, "298 K": 43.0, "600 K": 59.8, "1000 K": 72.4}, "isochoric_heat_capacity_J_per_K_mol_atoms": {"50 K": 11.7, "100 K": 17.0, "200 K": 21.8, "298 K": 23.3, "600 K": 24.5, "1000 K": 24.8}, "isochoric_specific_heat_at_298_K_J_per_g_K": 0.306, "mean_on_site_force_constant_N_per_m": {"Li": 41, "Hg": 79, "Br": 58}, "rms_displacement_along_one_axis_at_298_K_Å": {"Li": 0.205, "Hg": 0.209, "Br": 0.188}, "rms_displacement_along_one_axis_at_0_K_Å": {"Li": 0.099, "Hg": 0.051, "Br": 0.058}, "rms_displacement_by_axis_at_298_K_Å": {"Li": {"c": 0.201, "perpendicular to c": 0.207}, "Hg": {"c": 0.215, "perpendicular to c": 0.206}, "Br": {"c": 0.184, "perpendicular to c": 0.189}}}, "structure": {"cell": {"a": 5.794, "c": 11.667}, "sites": [["Li", "2a", 0, 0, 0], ["Li", "2c", 0, 0.5, 0.25], ["Hg", "2b", 0, 0, 0.5], ["Br", "8g", 0.2319, 0.2466, 0.8663]], "relaxed_in": "r²SCAN+rVV10", "starting_structure": "a calculated one from the Open Quantum Materials Database"}, "ground_state": {"method": "r²SCAN+rVV10", "program": "dft", "energy_above_hull_meV_per_atom": 36, "magnetic_order": "none"}, "notes_on_the_results": {"notes": ["The zone's boundary is listed only where a wave doubles the cell. The softest mode there has 53% of its kinetic energy on Hg and 45% on Br.", "The remaining notes are on the crystal's structure and ground state.", "Another structure of this formula, one built by analogy in space group Pnma, lies 8 meV per atom below the crystal."]}, "run_times": {"this_property": ["r²SCAN+rVV10 single point, 13 runs (7 atoms, 128 k-points): 7 to 9 s each on 4 vCPUs (AMD EPYC), summing to 1.9 min.", "r²SCAN+rVV10 single point, 38 runs (14 atoms, 64 k-points): 5 to 69 s each on 16 vCPUs, summing to 6.4 min.", "r²SCAN DFPT permittivity and Born charges with their ground state (7 atoms, 75 k-points, further k-points of its own for the field's response): 18 s on 16 vCPUs (Intel Xeon).", "phonopy, phonon spectrum and thermal properties from given force constants (7 atoms): 2 s on 4 vCPUs (AMD EPYC).", "phonopy, phonon density of states from given force constants (7 atoms): 2 s on 4 vCPUs (AMD EPYC).", "phonopy, phonon dispersion from given force constants (7 atoms): 1 s on 4 vCPUs (AMD EPYC).", "Together these used 1.9 vCPU-hours."]}}